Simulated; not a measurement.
{"step": "Ru(EtCp)2* + H* → Ru(EtCp)* + EtCpH*", "covered_by": "H*, 22 in the cell, or 13.6 a nm²", "abbreviations": {"EtCpH": "1-ethylcyclopentadiene, C7H10", "EtCp": "ethylcyclopentadienyl, C7H9"}, "face": "RuAl(100)", "about": "Part of a network of reactions for the thermal atomic layer deposition of RuAl on itself. The slab was cut from the crystal at rev-vdW-DF2's lattice (a = 2.993 Å), and is 8.8 Å thick, with its lowest 57% of atoms held and Al outermost. In rev-vdW-DF2 it had the lowest surface energy of 8 endings of 5 low-index faces that aren't polar, each in its smallest cell, at chemical potentials midway between those of the film's equilibria with its two neighbouring solids. In rev-vdW-DF2's tests of this slab with Cl, CO and an adatom, a finer k-mesh than the energies' moved an energy of adsorption by up to 0.02 eV (0.9%), a wider cell (where the site was the same) by 0.02 eV (0.9%), and more held layers by 0.02 eV (1.2%), where the percentages are of those energies' mean size.", "method": "Plane-wave PAW DFT in our DFT code. rev-vdW-DF2 made the structures and vibrations, from starts that learned potentials proposed, and r²SCAN+rVV10, optB88-vdW and RPBE are single points on those structures. optB88-vdW is close kin to rev-vdW-DF2, so their agreement shows little. RPBE has no dispersion, so it binds large fragments too weakly, to the slab and to each other. A star marks what is adsorbed. Energies are electronic, with no zero-point energy unless they say so. PET-MAD ran with D3 dispersion. The slab is Al72Ru54, with its lowest 72 atoms held, in a cell of 1.61 nm² by 30 Å, with a dipole correction. Its k-mesh is 2×2 shifted for structures and 3×3 for energies, which are extrapolated from a Gaussian smearing of 0.2 eV. Each energy had a search for lower electronic states. rev-vdW-DF2's also tested for a magnet, and the other methods have spin only where it found one. In a bond or a structure the slab's atoms are marked (s) and the layer's (l), and z is from the slab's highest atom under the layer alone. Atoms count as bonded within 1.22 times the sum of their covalent radii plus 0.1 Å, and hollows of different stacking aren't told apart. Wavenumbers are with the slab held still, so by the reduced mass the stretch of a bond to one of its atoms is too low, by up to about half where that atom is much the lighter. The layer is held still too, so the stretch of a heavy atom's bond to one of its light atoms can be several times too low. The layer's copies are spectators, and whatever the equation names is added to them. Every structure has that same count, which stay whole on the slab but are arranged anew, and its energy is taken against the layer alone, as its own search arranged it, which needn't be the lowest way. What is added can squeeze the spectators into the rest of a small cell, which can cost more than on a wide face at this coverage. Only a metal atom that is added, bare or in a complex, may bond to spectators, and not if one of its ligands is their like. Any other bond to one counts as another species, and so as another step. Whether such a layer would form, or last at a process's temperature, isn't tested here. Each reactant and product is at its lowest found, in a cell of its own with the whole layer. But Ru(EtCp)2* was sought by landing the free molecule, so a lower form may lie behind a barrier. A path may pass through such a form, and the values still count from the given one.", "the_layer_alone_in_rev-vdW-DF2": {"copies_by_their_bonds": {"H to 1 Ru": 13, "H to 1 Al": 9}}, "search": "The learned potential PET-MAD began 64 scans, and refined the lowest. DFT tried 2 of its lowest paths, and a lower one may exist. Moves between sites, of the spectators too, are taken to be faster than the step.", "known_errors": ["Against 15 barriers of small molecules on Ru, Rh, Ir and NiAl, derived from measurements (three are those of functionals that match molecular beams, one of them RPBE), the mean absolute error was 0.41 eV (46% of the mean size) in rev-vdW-DF2, 0.50 (55%) in r²SCAN+rVV10, 0.35 (39%) in optB88-vdW and 0.16 (18%) in RPBE. On average rev-vdW-DF2 put the 7 from the gas 0.56 eV (77%) too low, the 5 splittings on the surface 0.29 eV (31%) too low and the 3 recombinations 0.28 eV (22%) too high. In rev-vdW-DF2, 29 differences between them of over 0.2 eV (0.87 on average) were 58% off, and 86% had the right sign. So rev-vdW-DF2 missed our pass mark (0.2 eV and 25%, with differences under 50% off and 85% right in sign). RPBE met it. Trends between faces are barely tested. No measured case had a halogen, a precursor or a large ligand, or was on Mo or a silicide.", "In all 26 whole reactions that were checked against tabulated enthalpies (of metal halides, carbonyls and RuO₄), all four methods put the way from the gaseous precursor to the film too far uphill, by a mean 1.6 to 1.9 eV a molecule (47% to 57% of the mean size). Their spread doesn't show this error, and how it's shared among the steps is unknown.", "That check is of clean faces. Among spectators only two values were checked, water's binding among O on Ru and CO's barrier to burning among O on Rh (with 0.44 of a layer, against the measured 0.5), and the mean absolute error was 0.18 eV (20% of the mean size) in rev-vdW-DF2, 0.33 (37%) in r²SCAN+rVV10, 0.18 (21%) in optB88-vdW and 0.27 (30%) in RPBE. These are too few for a pass.", "A lower arrangement may exist. A fragment that is no step's reactant has seldom had such a start.", "Of 161 random states and tops on covered faces, a search twice as long from another seed found one lower by over 0.1 eV for 29 (18%), by 1.12 eV at most, and only a higher one for 25. It found one for 1 of the 2 that had none.", "In 14 random cases with no spin in the narrower cells, VASP's r²SCAN+rVV10 gave the saddles' heights over their two ends within 0.008 eV of this program's on average (1.0% of their mean size), and 0.04 eV at worst."], "outcome": "On the lowest proposed path DFT couldn't converge this step's saddle, so the barrier is only an estimate, which may be too high or too low. The top is no stationary point: DFT relaxed it with its reacting coordinates held where PET-MAD's path was highest, and with springs on any other bond within the adsorbate that was about to part. Its distances from the slab were held too, as a first relaxation slid away from that point or was otherwise unsound. ", "in_rev-vdW-DF2": {"apart": {"Ru(EtCp)2*": "C to 1 Al", "H*": "H to 1 Al"}, "at_the_top": {"bonds_to_the_slab_Å": {"C12–Al(s)": [2.1], "C14–Al(s)": [2.03], "C16–Al(s)": [2.1], "H34–Ru(s)": [1.64], "H34–Al(s)": [1.95, 1.97]}, "own_bonds_Å": {"C2–C6": 1.52, "C6–C9": 1.5, "C9–C10": 1.38, "Ru1–C12": 2.44, "C10–C12": 1.5, "Ru1–H13": 1.96, "C12–H13": 1.16, "Ru1–C14": 2.52, "C12–C14": 1.56, "Ru1–H15": 1.92, "C14–H15": 1.18, "C9–C16": 1.48, "C14–C16": 1.55, "C18–C22": 1.53, "Ru1–C25": 2.16, "C22–C25": 1.5, "Ru1–C26": 2.1, "C25–C26": 1.44, "Ru1–C28": 2.12, "C26–C28": 1.45, "Ru1–C30": 2.15, "C28–C30": 1.43, "Ru1–C32": 2.13, "C25–C32": 1.44, "C30–C32": 1.44}, "bader_charge_e": -1.81, "bader_charges_e": {"Ru1": 0.56, "C2": 0.02, "C6": 0.04, "C9": -0.1, "C10": -0.22, "C12": -0.59, "C14": -0.59, "C16": -0.52, "C18": 0.04, "C22": 0.07, "C25": -0.07, "C26": -0.09, "C28": -0.07, "C30": -0.1, "C32": -0.1}, "work_function_eV": {"the_layer_alone": 5.13, "with_it": 3.91}, "to_the_nearest_spectators_Å": ["H27–H(l) 2.16", "H29–H(l) 2.20", "H5–H(l) 2.21"]}}, "notes": ["Ru(EtCp)2* is bound differently on the clean face (no bond to the slab), so the two faces' values are of unlike states.", "Some of the clean face's values are from a cell of another width.", "The clean face's top is no saddle."], "run_times": ["a search for a fragment's layers with the learned potential PET-MAD (164 atoms): 2,407 s on 16 vCPUs (Intel Xeon).", "anneals by molecular dynamics, and relaxations with a learned potential, and not DFT (148 atoms): 83 s on one shared H100.", "relaxations with a learned potential, and not DFT (148 atoms): 1 s on one shared H100.", "rev-vdW-DF2 relaxation of a slab in our DFT code, 4 runs (148 atoms): 71 to 135 s each on 16 vCPUs (AMD EPYC, Intel Xeon).", "rev-vdW-DF2 single point on a slab in our DFT code, with a search for lower electronic states, 4 runs (148 to 182 atoms): 125 to 732 s each on 16 vCPUs (AMD EPYC, Intel Xeon).", "a search for a fragment's poses with the learned potential PET-MAD (159 atoms): 1,028 s on 16 vCPUs (AMD EPYC).", "a search for a step's saddles with the learned potential PET-MAD, 2 runs (160 to 182 atoms): 7,027 to 8,576 s each on 16 vCPUs (Intel Xeon).", "a search for a fragment's poses among spectators with the learned potential PET-MAD (181 atoms): 797 s on 16 vCPUs (Intel Xeon).", "rev-vdW-DF2 search for a saddle and its ends in our DFT code, with the learned potential PET-MAD choosing the steps (182 atoms): 15,575 s on 16 vCPUs (Intel Xeon).", "r²SCAN+rVV10 single point on a slab in our DFT code, with a search for lower electronic states, 2 runs (148 to 182 atoms): 292 to 956 s each on 16 vCPUs (AMD EPYC, Intel Xeon).", "optB88-vdW single point on a slab in our DFT code, with a search for lower electronic states, 2 runs (148 to 182 atoms): 82 to 183 s each on 16 vCPUs (AMD EPYC, Intel Xeon).", "RPBE single point on a slab in our DFT code, with a search for lower electronic states, 2 runs (148 to 182 atoms): 68 to 142 s each on 16 vCPUs (AMD EPYC, Intel Xeon).", "rev-vdW-DF2 relaxation of a held top in our DFT code, with the learned potential PET-MAD choosing the steps (182 atoms): 142 s on 16 vCPUs (AMD EPYC).", "rev-vdW-DF2 force constants of an adsorbate by finite differences in our DFT code, 6 runs (182 atoms): 1,604 to 4,003 s each on 16 vCPUs (Intel Xeon)."]}